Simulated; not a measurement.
{"series": "RuCp2* + O* → Ru(cyclo[CCHCHCHCH])(Cp)* + OH* (Cp is cyclopentadienyl, C5H5) on Ru(0001)", "what_changes": "the layer that covers the face", "about": "These values are gathered from the members' own records, and the series may have further members that aren't given here. A pair of members is compared in the methods that have both. The methods disagree on it if two put it in opposite orders, each by more than any stated margin, and it's otherwise too close to tell if one is within that margin. Signs are counted likewise. A percentage is null where the mean size is within the margin. Agreement between methods doesn't show that they're right.", "quantities": [{"quantity": "the top above the reactants, in eV", "methods_and_checks": ["Plane-wave PAW DFT. rev-vdW-DF2 made the structures and vibrations, from starts that learned potentials proposed, and r²SCAN+rVV10, optB88-vdW and RPBE are single points on those structures. optB88-vdW is close kin to rev-vdW-DF2, so their agreement shows little. RPBE has no dispersion, so it binds large fragments too weakly, to the slab and to each other. A star marks what is adsorbed. Energies are electronic, with no zero-point energy unless they say so. PET-MAD ran with D3 dispersion. A covered cell keeps its whole layer, and no barrier to getting through that is counted. Against 15 barriers of small molecules on Ru, Rh, Ir and NiAl, derived from measurements (three are those of functionals that match molecular beams, one of them RPBE), the mean absolute error was 0.41 eV (46% of the mean size) in rev-vdW-DF2, 0.50 (55%) in r²SCAN+rVV10, 0.35 (39%) in optB88-vdW and 0.16 (18%) in RPBE. On average rev-vdW-DF2 put the 7 from the gas 0.56 eV (77%) too low, the 5 splittings on the surface 0.29 eV (31%) too low and the 3 recombinations 0.28 eV (22%) too high. In rev-vdW-DF2, 29 differences between them of over 0.2 eV (0.87 on average) were 58% off, and 86% had the right sign. So rev-vdW-DF2 missed our pass mark (0.2 eV and 25%, with differences under 50% off and 85% right in sign). RPBE met it. Trends between faces are barely tested. No measured case had a halogen, a precursor or a large ligand, or was on Mo or a silicide. That check is of clean faces. Among spectators only two values were checked, water's binding among O on Ru and CO's barrier to burning among O on Rh (with 0.44 of a layer, against the measured 0.5), and the mean absolute error was 0.18 eV (20% of the mean size) in rev-vdW-DF2, 0.33 (37%) in r²SCAN+rVV10, 0.18 (21%) in optB88-vdW and 0.27 (30%) in RPBE. These are too few for a pass."], "members": [{"member": "none", "rev-vdW-DF2": 0.83, "r²SCAN+rVV10": 0.93, "optB88-vdW": 0.83, "RPBE": 0.81}, {"member": "O*, 8 in the cell, or 5.0 a nm²", "note": "On the lowest proposed path DFT couldn't converge this step's saddle, so the barrier is only an estimate, which may be too high or too low. Its own record lists doubts.", "r²SCAN+rVV10": 0.9, "optB88-vdW": 0.98, "RPBE": 1.19}, {"member": "O*, 16 in the cell, or 10.1 a nm²", "note": "Its own record lists doubts.", "rev-vdW-DF2": 1.4, "r²SCAN+rVV10": 1.47, "optB88-vdW": 1.37, "RPBE": 1.96}]}]}